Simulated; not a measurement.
{"reaction": "Ru(CO)3(tBu-dad) → Ru(CO)3 + tBu-dad", "what": "Loss of tBu-dad from tricarbonyl(1,4-di-tert-butyl-1,4-diazabutadiene)ruthenium as a neutral molecule, in the gas", "ligands": {"CO": "carbonyl", "tBu-dad": "1,4-di-tert-butyl-1,4-diazabutadiene"}, "about": "Each species is calculated as one uncharged molecule in vacuum, in its lowest form found, whatever its form in a real solid, liquid or vapour. Molecules are chosen to fill series, and some have never been made.", "series": ["Loss of L from Ru(CO)3L as a neutral molecule, in the gas"], "method": {"program": "The DFT code, in Gaussian basis sets, with all electrons and scalar relativity (X2C).", "structures": "Shapes, conformers and spins were searched with the learned potential OrbMol-v2. The lowest few of each spin were then relaxed in PBE0-D3(BJ), which also gave the harmonic vibrations. That used x2c-TZVPPall on C and H, and the energies' basis on other atoms.", "energies": "Single points on those structures, each with a search for lower electronic states, in x2c-TZVPPall (quadruple zeta from K on) with added diffuse functions, and with no counterpoise correction. Open shells are unrestricted, and so is a singlet where that lowers it. Each species has the spin that is lowest in ωB97M-V, which is the main method. ωB97M(2) is a double hybrid. Its second-order term can fail badly for a partly filled d shell, above all in the first row.", "CCSD(T)": "On restricted Hartree–Fock orbitals, in x2c-TZVPPall, plus MP2's change on going to x2c-QZVPPall with added diffuse functions. Hf to Hg instead have cc-pwCVTZ-PP and cc-pwCVQZ-PP, with core potentials. The valence is correlated, with any shells just under it, and the rest is frozen. It isn't extrapolated to a complete basis.", "thermal_terms": "An ideal gas at 1 bar, of rigid rotors with PBE0-D3(BJ)'s unscaled harmonic vibrations. The entropy of modes under about 100 cm⁻¹ is damped by Grimme's formula. Only one conformer counts, so entropies and free energies of floppy molecules are rough. All the methods share these terms, and the spin–orbit shift.", "charges_and_bond_orders": "Intrinsic charges and spin populations come from the DFT code's own form of intrinsic atomic orbitals, and bond orders are Wiberg–Mayer indices in similar orbitals.", "spin_orbit_coupling": "Its shift is that of self-consistent two-component PBE0, in a triple-zeta basis with spin–orbit core potentials on heavy atoms. A light degenerate radical has its first-order lowering instead, and a free F, Cl or Br atom has its hydride's shift plus that lowering (an atom's from the DFT code's built-in PBE atom)."}, "check_against_measurements": "This reaction counts as unchecked, as the check had too few cases like it. On 25 measured binding enthalpies of neutral ligands (mostly CO on transition metals, and amines and ethers on group 13), ωB97M-V is off by a mean of 13 kJ/mol (12%), and misses the marks that were set beforehand.", "check_of_the_search": "Of 139 random reactions that were searched again, with 2.5 times the effort and other random starts, 0 of 263 species and 2 of 32 saddles came out over 4 kJ/mol lower. The largest fall in a barrier was 41 kJ/mol (13%). The reaction enthalpies moved by a mean of 0.1 kJ/mol (0.04%). That leaves out 1 whose repeat hadn't ended.", "doubts": ["Some of these results are doubtful; see the notes after them."], "products_less_reactants": {"enthalpy_at_298_K_kJ_per_mol": {"ωB97M-V": 237.7, "PBE0-D3(BJ)": 267.0, "r²SCAN-D4": 286.4, "ωB97M(2)": 284.2, "CCSD(T)": 275.5}, "agreement": "The 5 values agree on its sign. They span 49 kJ/mol, or 20% of ωB97M-V's.", "its_parts_kJ_per_mol": {"ωB97M-V electronic energy": 247.8, "spin–orbit shift": 0.0, "PBE0-D3(BJ) zero-point energy": -13.3, "heating to 298 K": 3.3}, "PBE0-D3(BJ)_entropy_at_298_K_J_per_mol_K": 227, "ωB97M-V_Gibbs_energy_at_1_bar_kJ_per_mol": {"298 K": 170, "500 K": 124, "700 K": 79}, "D3(BJ)_dispersion's_part_of_PBE0's_value_kJ_per_mol": 47.6}, "the_broken_bond_in_PBE0-D3(BJ)": {"ligand": "tBu-dad", "binds": "by 2 of its 2 possible donor atoms", "distances_Å": {"Ru–N": [2.073, 2.073]}, "sum_of_those_bonds'_orders": 1.09, "ligand's_intrinsic_charge_e": -0.25, "ligand's_Bader_charge_e": -0.35, "electronic_energy_to_part_the_unrelaxed_fragments_kJ_per_mol": 447, "their_relaxation_afterwards_kJ_per_mol": {"the rest": -79, "the ligand": -91}}, "repeat_with_ωB97M-V's_structures": {"reaction": {"enthalpy_at_298_K_kJ_per_mol": {"ωB97M-V": 238.3, "PBE0-D3(BJ)": 268.3, "r²SCAN-D4": 289.7, "ωB97M(2)": 283.5}, "change_from_the_first_kJ_per_mol": {"ωB97M-V electronic energy": -0.4, "zero-point energy": 1.2}}}, "ceilings_on_the_rate": {"method": "A rough ceiling, as no path was searched: the equilibrium constant, times the rate at which the two products would rejoin if every collision of hard spheres 5 Å across did so, and at most kT/h. A barrier to rejoining, a change of spin or the need to line up makes the real rate lower, perhaps by powers of ten. It's the forward rate alone, in the high-pressure limit, so a small molecule at a reactor's pressure can be far slower, and a surface far faster. The rates aren't checked against measurements, and an error of 10 kJ/mol changes one 8-fold at 300 °C. The methods share their entropies, whose error can be tenfold too, and isn't in the spread.", "200 °C": {"log10_of_the_rate_per_s": {"ωB97M-V": -4.7, "PBE0-D3(BJ)": -8.0, "r²SCAN-D4": -10.1, "ωB97M(2)": -9.9, "CCSD(T)": -8.9}, "spread_across_methods_in_powers_of_ten": 5.4, "in_ωB97M-V": {"set_by": "the products' parting", "ΔH_kJ_per_mol": 236, "log10_of_the_prefactor_of_exp(−ΔH/RT)_per_s": 21.3}}, "300 °C": {"log10_of_the_rate_per_s": {"ωB97M-V": -0.2, "PBE0-D3(BJ)": -2.9, "r²SCAN-D4": -4.6, "ωB97M(2)": -4.4, "CCSD(T)": -3.7}, "spread_across_methods_in_powers_of_ten": 4.4, "in_ωB97M-V": {"set_by": "the products' parting", "ΔH_kJ_per_mol": 235, "log10_of_the_prefactor_of_exp(−ΔH/RT)_per_s": 21.2}}, "400 °C": {"log10_of_the_rate_per_s": {"ωB97M-V": 3.0, "PBE0-D3(BJ)": 0.7, "r²SCAN-D4": -0.8, "ωB97M(2)": -0.7, "CCSD(T)": 0.0}, "spread_across_methods_in_powers_of_ten": 3.8, "in_ωB97M-V": {"set_by": "the products' parting", "ΔH_kJ_per_mol": 233, "log10_of_the_prefactor_of_exp(−ΔH/RT)_per_s": 21.1}}}, "species": [{"species": "Ru(CO)3(tBu-dad)", "name": "tricarbonyl(1,4-di-tert-butyl-1,4-diazabutadiene)ruthenium", "formula": "C13H20N2O3Ru", "spin": "singlet", "⟨S²⟩_in_ωB97M-V": 0.078, "spins_tried": ["singlet", "triplet", "quintet"], "starts_relaxed": {"by the learned potential": 54, "by DFT, until clearly higher": 5}, "in_PBE0-D3(BJ)": {"bonds_to_the_centre": [{"ligand": "CO", "count": 3, "distances_Å": {"Ru–C": 1.887}, "bond_order": 0.95, "relaxed_force_constant_N_per_m": 298, "ligand's_intrinsic_charge_e": -0.14}, {"ligand": "tBu-dad", "count": 1, "binds": "by 2 of its 2 possible donor atoms", "distances_Å": {"Ru–N": [2.073, 2.073]}, "sum_of_those_bonds'_orders": 1.09, "ligand's_intrinsic_charge_e": -0.25}], "angles_degrees": {"C–Ru–C": [83, 96], "C–Ru–N": [96, 104, 161], "N–Ru–N": [78]}, "centre's_charge_e": {"intrinsic": 0.67, "Bader": 0.94}, "centre's_intrinsic_spin_population": 0.0, "dipole_moment_D": 4.01, "highest_filled_level_eV": -5.03, "orbital_gap_eV": 3.12, "zero_point_energy_kJ_per_mol": 832.2, "entropy_at_298_K_J_per_mol_K": 620, "strongest_harmonic_infrared_bands_[cm⁻¹,km/mol]": [[1360, 124], [1556, 223], [2050, 826], [2064, 980], [2128, 902]], "atoms_Å": "Ru 0.000 0.000 0.000; C -1.554 -0.846 -0.658; O -2.455 -1.384 -1.115; C 0.268 1.097 -1.506; O 0.413 1.699 -2.467; C 0.864 -1.518 -0.716; O 1.338 -2.438 -1.205; C 3.867 1.032 2.100; C 2.976 0.174 1.203; C 3.124 -1.278 1.652; C 3.469 0.356 -0.230; N 1.540 0.543 1.277; C 1.166 1.415 2.202; C -0.168 1.784 2.236; N -0.979 1.240 1.342; C -2.404 1.661 1.341; C -3.254 0.484 1.813; C -2.800 2.093 -0.068; C -2.684 2.841 2.270; H 3.787 2.094 1.859; H 3.650 0.892 3.160; H 4.903 0.732 1.940; H 2.772 -1.390 2.679; H 2.553 -1.958 1.025; H 4.173 -1.577 1.612; H 2.936 -0.278 -0.934; H 4.530 0.104 -0.288; H 3.344 1.393 -0.545; H 1.869 1.852 2.896; H -0.512 2.510 2.957; H -2.962 0.192 2.823; H -4.309 0.767 1.827; H -3.144 -0.383 1.167; H -3.840 2.422 -0.073; H -2.174 2.924 -0.400; H -2.701 1.287 -0.790; H -2.082 3.715 2.013; H -3.733 3.118 2.165; H -2.520 2.593 3.320"}}, {"species": "Ru(CO)3", "name": "tricarbonylruthenium", "formula": "C3O3Ru", "spin": "singlet", "spins_tried": ["singlet", "triplet"], "electronic_energies_of_other_low_spins_over_this_one_kJ_per_mol": {"triplet": {"ωB97M-V": 30.9, "PBE0-D3(BJ)": 32.8, "r²SCAN-D4": 33.7, "ωB97M(2)": 52.9}}, "starts_relaxed": {"by the learned potential": 22, "by DFT, until clearly higher": 11}, "in_PBE0-D3(BJ)": {"bonds_to_the_centre": [{"ligand": "CO", "count": 2, "distances_Å": {"Ru–C": 1.918}, "bond_order": 0.94, "relaxed_force_constant_N_per_m": 229, "ligand's_intrinsic_charge_e": -0.09}, {"ligand": "CO", "count": 1, "distances_Å": {"Ru–C": 1.799}, "bond_order": 1.38, "relaxed_force_constant_N_per_m": 426, "ligand's_intrinsic_charge_e": 0.01}], "angles_degrees": {"C–Ru–C": [88, 147]}, "centre's_charge_e": {"intrinsic": 0.17, "Bader": 0.53}, "dipole_moment_D": 2.65, "highest_filled_level_eV": -6.51, "orbital_gap_eV": 3.43, "zero_point_energy_kJ_per_mol": 64.8, "entropy_at_298_K_J_per_mol_K": 365, "strongest_harmonic_infrared_bands_[cm⁻¹,km/mol]": [[410, 68], [611, 17], [625, 27], [2071, 2763], [2164, 154]], "atoms_Å": "Ru 0.000 0.000 0.000; C -0.843 -0.932 -1.448; O -1.187 -1.608 -2.300; C 1.559 0.213 1.095; O 2.551 0.173 1.658; C -0.520 -1.333 1.091; O -0.866 -2.169 1.794"}}, {"species": "tBu-dad", "name": "1,4-di-tert-butyl-1,4-diazabutadiene", "formula": "C10H20N2", "smiles": "CC(C)(C)N=CC=NC(C)(C)C", "spin": "singlet"}], "notes_on_the_results": {"doubts": ["ωB97M-V's reaction energy is 38 kJ/mol below CCSD(T)'s 286 (both electronic), so the main value is unsure.", "The DFT code warned of Ru(CO)3(tBu-dad) in r²SCAN-D4 (changed spin), so that method's value is less sure."]}, "run_times": ["search over shapes, conformers and spins, with the learned potential OrbMol-v2, 3 runs (7 to 39 atoms): 47 to 823 s each on 4 vCPUs (AMD EPYC).", "PBE0-D3(BJ) relaxations and vibrations, in the DFT code, 2 runs (32 to 39 atoms): 100 to 1,984 s each on 16 vCPUs (AMD EPYC).", "single points in four functionals, with PBE0's charges and bond orders, in the DFT code, 4 runs (32 to 39 atoms): 71 to 832 s each on 16 vCPUs (AMD EPYC).", "PBE0-D3(BJ) relaxations and vibrations, in the DFT code (7 atoms): 2,906 s on 4 vCPUs (AMD EPYC).", "single points in four functionals, with PBE0's charges and bond orders, in the DFT code, 3 runs (7 atoms): 91 to 200 s each on 4 vCPUs (AMD EPYC).", "PBE0 single points without and with spin–orbit coupling, in the DFT code (39 atoms): 27 s on 16 vCPUs (AMD EPYC).", "CCSD(T) in a triple-zeta basis, and MP2 in a quadruple-zeta one, in the DFT code, 2 runs (32 to 39 atoms): 46 to 279 s each on one H200.", "PBE0 single points without and with spin–orbit coupling, in the DFT code (7 atoms): 11 s on 4 vCPUs (AMD EPYC).", "CCSD(T) in a triple-zeta basis, and MP2 in a quadruple-zeta one, in the DFT code (7 atoms): 45 s on 16 vCPUs (AMD EPYC).", "PBE0 single points without and with spin–orbit coupling, in the DFT code (32 atoms): 18 s on 8 vCPUs (AMD EPYC).", "PBE0-D3(BJ) single points of the two unrelaxed fragments, in the DFT code (7 atoms): 15 s on 16 vCPUs (AMD EPYC).", "ωB97M-V relaxation and vibrations, in the DFT code (39 atoms): 1,115 s on 32 vCPUs (AMD EPYC).", "ωB97M-V relaxation and vibrations, in the DFT code (7 atoms): 393 s on 8 vCPUs (AMD EPYC).", "ωB97M-V relaxation and vibrations, in the DFT code (32 atoms): 200 s on 16 vCPUs (AMD EPYC)."]}